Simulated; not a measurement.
{"step": "SiHCl3* → SiHCl2* + Cl*", "covered_by": "F*, 8 in the cell, or 5.1 a nm²", "face": "PtSi(011)", "about": "Part of a network of reactions for the thermal atomic layer deposition of PtSi on itself. The slab was cut from the crystal at rev-vdW-DF2's lattice (a = 5.657, b = 3.626, c = 5.967 Å), and is 8.2 Å thick, with its lowest 50% of atoms held and Si outermost. In rev-vdW-DF2 it had the lowest surface energy of 37 endings of 9 low-index faces that aren't polar, each in its smallest cell, at chemical potentials midway between those of the film's equilibria with its two neighbouring solids. In rev-vdW-DF2's tests of this slab with Cl, CO and an adatom, a finer k-mesh than the energies' moved an energy of adsorption by up to 0.02 eV (1.4%), and more held layers by 0.11 eV (9.7%), where the percentages are of those energies' mean size.", "method": "Plane-wave PAW DFT in our DFT code. rev-vdW-DF2 made the structures and vibrations, from starts that learned potentials proposed, and r²SCAN+rVV10, optB88-vdW and RPBE are single points on those structures. optB88-vdW is close kin to rev-vdW-DF2, so their agreement shows little. RPBE has no dispersion, so it binds large fragments too weakly, to the slab and to each other. A star marks what is adsorbed. Energies are electronic, with no zero-point energy unless they say so. PET-MAD ran with D3 dispersion. The slab is Pt48Si48, with its lowest 48 atoms held, in a cell of 1.58 nm² by 27.5 Å, with a dipole correction. Its k-mesh is 2×2 shifted for structures and 2×2 shifted for energies, which are extrapolated from a Gaussian smearing of 0.2 eV. Each energy had a search for lower electronic states. rev-vdW-DF2's also tested for a magnet, and the other methods have spin only where it found one. In a bond or a structure the slab's atoms are marked (s) and the layer's (l), and z is from the slab's highest atom under the layer alone. Atoms count as bonded within 1.22 times the sum of their covalent radii plus 0.1 Å, and hollows of different stacking aren't told apart. Wavenumbers are with the slab held still, so by the reduced mass the stretch of a bond to one of its atoms is too low, by up to about half where that atom is much the lighter. The layer is held still too, so the stretch of a heavy atom's bond to one of its light atoms can be several times too low. The layer's copies are spectators, and whatever the equation names is added to them. Every structure has that same count, which stay whole on the slab but are arranged anew, and its energy is taken against the layer alone, as its own search arranged it, which needn't be the lowest way. What is added can squeeze the spectators into the rest of a small cell, which can cost more than on a wide face at this coverage. Only a metal atom that is added, bare or in a complex, may bond to spectators, and not if one of its ligands is their like. Any other bond to one counts as another species, and so as another step. Whether such a layer would form, or last at a process's temperature, isn't tested here. Each reactant and product is at its lowest found, in a cell of its own with the whole layer. But SiHCl3* was sought by landing the free molecule, so a lower form may lie behind a barrier. A path may pass through such a form, and the values still count from the given one.", "the_layer_alone_in_rev-vdW-DF2": {"copies_by_their_bonds": {"F to 1 Si": 8}}, "search": "The learned potential PET-MAD began 18 scans and 40 guesses with the bonds half made, tried tops in 112 further arrangements of the spectators, and refined the lowest. DFT tried 2 of its lowest paths, and a lower one may exist. Moves between sites, of the spectators too, are taken to be faster than the step.", "known_errors": ["Against 15 barriers of small molecules on Ru, Rh, Ir and NiAl, derived from measurements (three are those of functionals that match molecular beams, one of them RPBE), the mean absolute error was 0.41 eV (46% of the mean size) in rev-vdW-DF2, 0.50 (55%) in r²SCAN+rVV10, 0.35 (39%) in optB88-vdW and 0.16 (18%) in RPBE. On average rev-vdW-DF2 put the 7 from the gas 0.56 eV (77%) too low, the 5 splittings on the surface 0.29 eV (31%) too low and the 3 recombinations 0.28 eV (22%) too high. In rev-vdW-DF2, 29 differences between them of over 0.2 eV (0.87 on average) were 58% off, and 86% had the right sign. So rev-vdW-DF2 missed our pass mark (0.2 eV and 25%, with differences under 50% off and 85% right in sign). RPBE met it. Trends between faces are barely tested. No measured case had a halogen, a precursor or a large ligand, or was on Mo or a silicide.", "That check is of clean faces. Among spectators only two values were checked, water's binding among O on Ru and CO's barrier to burning among O on Rh (with 0.44 of a layer, against the measured 0.5), and the mean absolute error was 0.18 eV (20% of the mean size) in rev-vdW-DF2, 0.33 (37%) in r²SCAN+rVV10, 0.18 (21%) in optB88-vdW and 0.27 (30%) in RPBE. These are too few for a pass.", "A lower arrangement may exist. A fragment that is no step's reactant has seldom had such a start.", "Of 161 random states and tops on covered faces, a search twice as long from another seed found one lower by over 0.1 eV for 29 (18%), by 1.12 eV at most, and only a higher one for 25. It found one for 1 of the 2 that had none.", "In 14 random cases with no spin in the narrower cells, VASP's r²SCAN+rVV10 gave the saddles' heights over their two ends within 0.008 eV of this program's on average (1.0% of their mean size), and 0.04 eV at worst."], "outcome": "The top is a saddle that was converged on DFT's forces, with a negative curvature along its mode. DFT relaxations from its two sides gave the structures before and after it. Those could stop at 0.05 eV/Å, so either may be a shelf and no true minimum.", "top_above_the_reactants_eV": {"covered": {"rev-vdW-DF2": 1.72, "r²SCAN+rVV10": 1.8, "optB88-vdW": 1.74, "RPBE": 2.56, "range": "0.84 eV, 43% of their mean size (0.08 eV without RPBE)"}, "clean": {"rev-vdW-DF2": 0.47, "r²SCAN+rVV10": 0.49, "optB88-vdW": 0.49, "RPBE": 0.69}}, "top_above_the_free_molecule_eV": {"covered": {"rev-vdW-DF2": 1.38, "r²SCAN+rVV10": 1.37, "optB88-vdW": 1.26, "RPBE": 2.85, "range": "1.59 eV, 93% of their mean size (0.12 eV without RPBE)", "signs": "agree"}, "clean": {"rev-vdW-DF2": 0.1, "r²SCAN+rVV10": 0.07, "optB88-vdW": 0.0, "RPBE": 0.92}}, "top_above_the_products_eV": {"covered": {"rev-vdW-DF2": 1.57, "r²SCAN+rVV10": 1.72, "optB88-vdW": 1.64, "RPBE": 1.72, "range": "0.15 eV, 9% of their mean size (0.15 eV without RPBE)"}, "clean": {"rev-vdW-DF2": 1.85, "r²SCAN+rVV10": 2.12, "optB88-vdW": 1.81, "RPBE": 1.98}}, "reaction_energy_eV": {"covered": {"rev-vdW-DF2": 0.16, "r²SCAN+rVV10": 0.08, "optB88-vdW": 0.1, "RPBE": 0.84, "range": "0.76 eV, 258% of their mean size (0.08 eV without RPBE)", "signs": "agree"}, "clean": {"rev-vdW-DF2": -1.38, "r²SCAN+rVV10": -1.63, "optB88-vdW": -1.32, "RPBE": -1.29}}, "rise_of_the_top_from_the_clean_face_eV": {"rev-vdW-DF2": 1.28, "r²SCAN+rVV10": 1.3, "optB88-vdW": 1.26, "RPBE": 1.93, "range": "0.67 eV, 46% of their mean size (0.04 eV without RPBE)", "signs": "agree"}, "rates": {"about": "By transition-state theory, at kT/h over the highest in free energy of the top and the two sides, with no tunnelling, diffusion or count of equivalent paths. Where two fragments meet, a constant is per site, and is to be multiplied by both coverages. The adsorbate's atoms vibrate harmonically on a rigid slab, with imaginary modes and those under 50 cm⁻¹ raised to that, which understates the entropy of what is loosely bound. They leave out the layer's own vibrations and the entropy of its arrangements.", "°C": [200, 300, 400], "forward": {"rev-vdW-DF2_zero_point_change_to_the_top_eV": -0.02, "rev-vdW-DF2_prefactor_over_the_top_at_300_°C_per_s": "3.8e+11", "log10_rate_constant_per_s": {"rev-vdW-DF2": [-6.6, -3.4, -1.2], "r²SCAN+rVV10": [-7.5, -4.1, -1.8], "optB88-vdW": [-6.8, -3.6, -1.3], "RPBE": [-15.5, -10.8, -7.4], "range": [8.9, 7.4, 6.2], "range_without_RPBE": [0.9, 0.7, 0.6]}}, "backward": {"rev-vdW-DF2_zero_point_change_to_the_top_eV": -0.01, "rev-vdW-DF2_prefactor_over_the_top_at_300_°C_per_s": "3.4e+12", "log10_rate_constant_per_s": {"rev-vdW-DF2": [-4.0, -1.1, 0.9], "r²SCAN+rVV10": [-5.7, -2.5, -0.2], "optB88-vdW": [-4.8, -1.8, 0.4], "RPBE": [-5.6, -2.4, -0.2], "range": [1.7, 1.4, 1.1], "range_without_RPBE": [1.7, 1.4, 1.1]}}, "from_the_gas": {"about": "Of an ideal gas that is trapped at every collision, and then either leaves or takes this step, on 15 sites a nm². It assumes a free way to where the path begins, which may be a ready hole in the layer, so the real chance may be orders of magnitude lower.", "collisions_per_site_and_s_at_10_Pa": [6900.0, 6300.0, 5800.0], "log10_chance_per_collision_if_the_way_in_is_free": {"rev-vdW-DF2": [-19.7, -17.0, -15.0], "r²SCAN+rVV10": [-19.6, -16.9, -14.9], "optB88-vdW": [-18.4, -15.9, -14.1], "RPBE": [-35.4, -29.9, -26.0], "range": [17.0, 14.0, 11.9], "range_without_RPBE": [1.3, 1.1, 0.9]}}}, "in_rev-vdW-DF2": {"apart": {"SiHCl3*": "it lies clear of the slab", "Cl*": "Cl to 1 Si", "SiHCl2*": "Si to 1 Pt"}, "along_the_path": {"before": {"eV_against_the_top_on_the_structures_mesh": -1.71, "parting_Si2–Cl5_Å": 2.05, "bonded": "it lies clear of the slab"}, "top": {"eV_against_the_top_on_the_structures_mesh": 0.0, "parting_Si2–Cl5_Å": 2.33, "bonded": "Si to 1 Pt; Cl to 1 Pt"}, "after": {"eV_against_the_top_on_the_structures_mesh": -0.53, "parting_Si2–Cl5_Å": 3.69, "bonded": "Si to 1 Pt; Cl to 2 Pt"}}, "at_the_top": {"bonds_to_the_slab_Å": {"Si2–Pt(s)": [2.98], "Cl5–Pt(s)": [2.6]}, "own_bonds_Å": {"Cl1–Si2": 2.04, "Si2–H3": 1.47, "Si2–Cl4": 2.14, "Si2–Cl5": 2.33}, "bader_charge_e": -0.09, "bader_charges_e": {"Cl1": -0.69, "Si2": 2.39, "H3": -0.58, "Cl4": -0.68, "Cl5": -0.53}, "work_function_eV": {"the_layer_alone": 6.17, "with_it": 6.11}, "wavenumbers_cm-1": "134i 72 76 83 89 101 154 175 202 256 400 539 713 926 2223", "to_the_nearest_spectators_Å": ["Cl1–F(l) 2.98", "Cl4–F(l) 3.01", "Cl5–F(l) 3.07"], "structure_Å": "Cl1 0.00 0.00 3.39; Si2 -1.29 1.05 2.20; H3 -2.02 2.01 3.03; Cl4 -2.97 -0.25 1.94; Cl5 0.07 2.88 1.69; Pt(s) -0.62 0.34 -0.62; Pt(s) 0.94 2.84 -0.75; F(l) 2.27 0.37 1.50; F(l) -0.81 -2.33 1.65; F(l) 2.82 4.23 1.62"}}, "notes": ["On the clean face, the saddle's mode hardly changes the reacting Si–Cl distance, so it's mainly another motion, such as a turn, a slide or an approach to the slab.", "In RPBE the reactant lies above the free molecule at this structure, so barriers and rates from that state mean little there."], "notes_on_the_results": {"doubts": ["Cl*, with the layer, moves an atom of the slab by about 1.63 Å, so it doesn't simply lie on the face as that was cut."]}, "run_times": ["a search for a fragment's layers with the learned potential PET-MAD (120 atoms): 4,439 s on 16 vCPUs (AMD EPYC).", "anneals by molecular dynamics, and relaxations with a learned potential, and not DFT (104 atoms): 102 s on one shared H100.", "relaxations with a learned potential, and not DFT (104 atoms): 1 s on one shared H100.", "rev-vdW-DF2 relaxation of a slab in our DFT code, 3 runs (104 atoms): 104 to 192 s each on 16 vCPUs (AMD EPYC, Intel Xeon).", "rev-vdW-DF2 single point on a slab in our DFT code, with a search for lower electronic states, 4 runs (104 to 109 atoms): 37 to 655 s each on 16 vCPUs (AMD EPYC, Intel Xeon).", "a search for a fragment's poses with the learned potential PET-MAD (101 atoms): 455 s on 16 vCPUs (AMD EPYC).", "a search for a step's saddles with the learned potential PET-MAD, 2 runs (101 to 109 atoms): 1,702 to 2,056 s each on 16 vCPUs (AMD EPYC, Intel Xeon).", "a search for a fragment's poses among spectators with the learned potential PET-MAD (109 atoms): 668 s on 16 vCPUs (Intel Xeon).", "rev-vdW-DF2 search for a saddle and its ends in our DFT code, with the learned potential PET-MAD choosing the steps (109 atoms): 1,347 s on 16 vCPUs (Intel Xeon).", "r²SCAN+rVV10 single point on a slab in our DFT code, with a search for lower electronic states, 2 runs (104 to 109 atoms): 185 to 587 s each on 16 vCPUs (AMD EPYC, Intel Xeon).", "optB88-vdW single point on a slab in our DFT code, with a search for lower electronic states, 2 runs (104 to 109 atoms): 48 to 75 s each on 16 vCPUs (AMD EPYC, Intel Xeon).", "RPBE single point on a slab in our DFT code, with a search for lower electronic states, 2 runs (104 to 109 atoms): 48 to 55 s each on 16 vCPUs (Intel Xeon).", "rev-vdW-DF2 force constants of an adsorbate by finite differences in our DFT code (109 atoms): 1,185 s on 16 vCPUs (Intel Xeon)."]}